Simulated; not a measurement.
{"formula": "C16H16BFeP", "space_group": "P-1", "property": "band gap", "method": {"name": "HSE06, without phonons or spin–orbit coupling, but for the values that name the coupling", "program": "dft", "known_error": "In our tests on crystals of molecules or rare-gas atoms, HSE06's gap was 2 to 4.6 eV narrower than our G₀W₀'s and 3.8 narrower than one measured band gap, though 0.3 above one edge of absorption."}, "notes": ["If this gap lies between the filled and the empty d levels of Fe, HSE06 may overstate it, since in pyrite it sets such levels over 1 eV farther apart than GW does (Zhang and Jiang, 2021, Front. Chem. 9, 747972).", "Coordinates of k are in the reciprocal axes of the conventional cell."], "structure": {"cell": {"a": 7.289, "b": 8.89, "c": 11.731, "alpha": 73.05, "beta": 83.58, "gamma": 67.27}, "sites": [["Fe", "2i", 0.1051, 0.2173, 0.1634], ["B", "2i", 0.2642, 0.723, 0.1636], ["C", "2i", 0.0597, 0.1454, 0.3392], ["C", "2i", 0.0612, 0.0227, 0.2803], ["C", "2i", 0.097, 0.6974, 0.7107], ["C", "2i", 0.0993, 0.8901, 0.8061], ["C", "2i", 0.1944, 0.7195, 0.8002], ["C", "2i", 0.2023, 0.3154, 0.9957], ["C", "2i", 0.1988, 0.2944, 0.576], ["C", "2i", 0.24, 0.1398, 0.0201], ["C", "2i", 0.2597, 0.3553, 0.461], ["C", "2i", 0.2977, 0.3387, 0.0854], ["C", "2i", 0.3344, 0.2204, 0.6695], ["C", "2i", 0.3602, 0.0502, 0.1268], ["C", "2i", 0.3945, 0.1772, 0.1664], ["C", "2i", 0.4066, 0.7362, 0.4685], ["C", "2i", 0.4566, 0.3403, 0.4388], ["C", "2i", 0.4674, 0.7955, 0.3527], ["P", "2i", 0.2944, 0.8823, 0.2311], ["H", "2i", 0.046, 0.3039, 0.5937], ["H", "2i", 0.1143, 0.4144, 0.9226], ["H", "2i", 0.1375, 0.5817, 0.6843], ["H", "2i", 0.1336, 0.9426, 0.8693], ["H", "2i", 0.1648, 0.1221, 0.4063], ["H", "2i", 0.1612, 0.8034, 0.0757], ["H", "2i", 0.155, 0.4143, 0.3876], ["H", "2i", 0.1794, 0.0831, 0.972], ["H", "2i", 0.1846, 0.644, 0.2405], ["H", "2i", 0.2525, 0.7496, 0.4861], ["H", "2i", 0.296, 0.4581, 0.0918], ["H", "2i", 0.2865, 0.1743, 0.7593], ["H", "2i", 0.3189, 0.6236, 0.8542], ["H", "2i", 0.4316, 0.6378, 0.1404], ["H", "2i", 0.4738, 0.1536, 0.2462], ["H", "2i", 0.498, 0.6104, 0.6509]], "relaxed_in": "r²SCAN+rVV10", "starting_structure": "a measured one from the Crystallography Open Database"}, "values": {"band_gap_eV": 4.35, "gap_type": "indirect", "valence_top_at": "zone-boundary point k = (0.5, 0, −0.5)", "conduction_bottom_at": "zone-boundary point k = (0.5, 0.5, 0)", "least_direct_gap_eV": 4.38, "least_direct_gap_at": "zone-boundary point k = (0.5, 0, −0.5)", "band_gap_with_spin_orbit_eV": 4.34}, "ground_state": {"method": "r²SCAN+rVV10", "program": "dft", "energy_above_hull_meV_per_atom": 235, "band_gap_eV": 3.0, "magnetic_order": "none"}, "notes_on_the_results": {"notes": ["The gap with spin–orbit coupling is HSE06's, less the 0.01 eV that the coupling takes from the gap in r²SCAN on this structure."]}, "run_times": {"this_property": ["HSE06 single point with band energies (70 atoms, 18 k-points, bands at 8 k-points): 57 s on 32 vCPUs (Intel Xeon).", "r²SCAN single point, 2 runs (70 atoms): 20 s (18 k-points) and 31 s (60 k-points) on 16 vCPUs (Intel Xeon).", "r²SCAN single point with band energies, 3 runs (70 atoms, 18 k-points): from 32 s (bands at 30 k-points) to 44 s (bands at 81 k-points) on 16 vCPUs (Intel Xeon), summing to 1.8 min.", "r²SCAN+SOC single point with band energies (70 atoms, 18 k-points, with a search for the band edges over many further k-points): 50 s on 16 vCPUs (Intel Xeon).", "Together these used 87 vCPU-minutes.", "Of these, the runs added for a study of the band edges with spin–orbit coupling (methods run: r²SCAN, r²SCAN+SOC) used 56 vCPU-minutes.", "A calculation may also rest on runs that weren't added for it."]}}